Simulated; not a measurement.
{"formula": "BaGaAsO", "space_group": "P6_3mc", "property": "piezoelectric response", "method": {"name": "r²SCAN, from the Berry phases and stresses of strained cells, the Born charges and the vibrations at Γ, at 0 K", "program": "dft", "known_error": "In our tests of r²SCAN on three crystals like wurtzite, d₃₃ was 2 to 20% from the measured one, and a soft crystal's coefficients, or those whose electrons' and atoms' parts largely cancel, can be much further off."}, "notes": ["The coefficients are the independent ones of one domain, in Voigt's notation, with x along a and y in the plane of a and b. e is for a held strain, and d for a free crystal. Both change sign in the inverted crystal.", "The remaining notes are on the crystal's structure and ground state.", "The gap in r²SCAN is typically 20 to 30% too narrow, by our tests."], "caution": "Some of these results are doubtful; see the notes after them.", "structure": {"cell": {"a": 4.153, "c": 12.34}, "sites": [["Ba", "2b", "1/3", "2/3", 0], ["Ga", "2a", 0, 0, 0.222], ["As", "2b", "1/3", "2/3", 0.2901], ["O", "2a", 0, 0, 0.0718]], "relaxed_in": "r²SCAN", "starting_structure": "a guess, made by putting other elements into another crystal's structure, and relaxing or resizing it with learned potentials"}, "values": {"largest_longitudinal_e_C_per_m2": 0.38, "largest_longitudinal_d_pC_per_N": 4.9, "largest_shear_d_pC_per_N": 10.7, "size_of_hydrostatic_d_pC_per_N": 3.4, "largest_longitudinal_g_mV_m_per_N": 43.0, "largest_thickness_coupling_k2_percent": 1.4, "largest_shear_thickness_coupling_k2_percent": 2.6, "largest_clamped_film_e31f_C_per_m2": 0.24, "largest_harvesting_figure_GPa": 0.48, "e_C_per_m2": {"e15": 0.34, "e31": 0.14, "e33": 0.27}, "d_pC_per_N": {"d15": 10.7, "d31": 0.3, "d33": 2.8}, "elastic_constants_GPa": {"C11": 108, "C12": 45.7, "C13": 34.1, "C33": 88.4, "C44": 31.8}}, "ground_state": {"method": "r²SCAN", "program": "dft", "energy_above_hull_meV_per_atom": 0, "magnetic_order": "none"}, "notes_on_the_results": {"notes": ["The longitudinal e is largest in size along any direction 45° from c, at +0.38 C/m². Of that, −0.08 comes from the electrons with the atoms held, and +0.46 from the atoms' shifts, to which the vibration at 126 cm⁻¹ (51% Ba and 37% As, by kinetic energy) gives +0.33.", "A plate's most nearly longitudinal thickness vibration has a coupling k² of up to 1.4%, with the plate's normal along any direction 37° from c. Along it, the static permittivity with the cell held is 11.9, and the stiffness against stretching is 95 GPa. A shear thickness vibration's k² is up to 2.6%, with the normal along any direction normal to c. Its motion is along (x, y, z) = (0.00, 0.00, 1.00) if the normal lies along x, with an e of 0.34 C/m² in size and a stiffness at zero field of 31.8 GPa. The static permittivity along that normal is 15.4.", "In a film that its substrate holds in the plane, the transverse coefficient e₃₁,f, which is the charge on its faces for a stretch in the plane, is up to 0.24 C/m² in size, with the film's normal along any direction 54° from c. With that normal, e₃₁,f is −0.24 C/m² for a stretch along (x, y, z) = (−0.59, 0.00, 0.81) if the normal lies between x and z, against −0.05 for one across that. Of the −0.24, +0.34 comes from the electrons with the atoms held, and −0.58 from the atoms' shifts. The harvesting figure e₃₁,f²/ε is up to 0.49 GPa, with the normal along any direction 52° from c, where the film's relative permittivity is 13.6.", "In size, the largest longitudinal d is 4.9 pC/N, along any direction 48° from c. The largest voltage coefficient g of a plate with electrodes on its faces, which is d over the free crystal's permittivity, both along its normal, is 43.0 mV m/N, along any direction 40° from c. The largest shear coefficient of any cut is 10.7 pC/N in size, with the field along any direction normal to c, and the shear in a plane that contains the field. The hydrostatic coefficient, which is the polarisation that an equal pressure on all sides gives, is 3.4 pC/N in size. For a field along the polar axis, in whichever sense gives the larger result, the least of the three principal strain coefficients is 0.3 pC/N. That is no further from zero than its error of 0.8 pC/N, so its sign isn't settled."]}, "run_times": {"this_property": ["r²SCAN DFPT Γ-point phonons, permittivity and Born charges with their ground state (8 atoms, 192 k-points, 980-point k-mesh for the density and further k-points of its own for the field's response): 79 s on 16 vCPUs (AMD EPYC).", "r²SCAN single point with Berry-phase polarisation, 5 runs (8 atoms, 192 k-points): 12 to 24 s each on 4 vCPUs (AMD EPYC), summing to 83 s.", "Together these used 27 vCPU-minutes."]}}